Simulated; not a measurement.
{"formula": "K2AgCeBr6", "space_group": "P2_1/c", "property": "orbital make-up of the electronic states", "method": {"name": "r²SCAN+U (U = 1 eV on Ce), with Löwdin's projections of the states", "program": "dft", "known_error": "We haven't tested it with a U on an f shell, and without a U another choice of orbitals often changes a share by 10 to 60% of itself, and typically moves a centre by 0.1 eV, or by 0.3 for an early metal's d and 0.7 for a metal's p."}, "notes": ["The DFT code projects the states on free atoms' orbitals, made orthogonal by Löwdin's method, and our own script averages over energy, so counts and shares are approximate.", "A shell's centre is the mean energy of the middle 80% of its filled states, over all its element's atoms, and its marks are the means around their 10% and 90% points. Its count includes its share of the bonds, so a formally empty shell has one too.", "Energies are from the valence-band top, and states are counted down to −12 eV, or −17 for K 3p, Ce 5d and Br 4p. A shell may have gaps between its marks, so its centre is a mean and needn't be a level. Weight in a distant band can pull a mark far out, and the centre too.", "The U lowers the filled states of the shell that it acts on and raises the empty ones, so these figures depend on its size.", "The shares of the highest filled and the lowest empty state are means over any states that are degenerate with them. Those within 0.3 eV can differ, since a flatter band nearby can outweigh that state.", "The rest of the states lies in shells that aren't named, such as most elements' outer s, or in no orbital, as between the atoms. Most metals' empty p shells aren't projected on, so their neighbours' counts and shares take in part of that weight.", "The d shell of Ce is wide enough to take in part of the neighbours' states, so its weight in the filled states can be too high.", "These states are calculated without spin–orbit coupling, which would split Br 4p and Ce 4f.", "The remaining notes are on the crystal's structure and ground state.", "In our tests on UO₂, CeO₂ and CeF₃, the gap in r²SCAN+U was about 1 to 3 eV too narrow (against the measured gaps in Chen and Kaltsoyannis, J. Phys. Chem. C 126, 11426, 2022; Lukens et al., Chemical Science, 2023; and Itoh et al., Journal of Luminescence, 2009).", "r²SCAN+U can choose the wrong magnetic order, or give one to a crystal that really has none."], "caution": "The crystal's structure or ground state is in some doubt; see the notes after the results.", "structure": {"cell": {"a": 7.574, "b": 8.102, "c": 13.165, "beta": 123.68}, "sites": [["K", "4e", 0.2137, 0.0857, 0.7459], ["Ag", "2a", 0, 0, 0], ["Ce", "2d", 0.5, 0, 0.5], ["Br", "4e", 0.1313, 0.1933, 0.4443], ["Br", "4e", 0.2569, 0.6949, 0.4444], ["Br", "4e", 0.3593, 0.0297, 0.2452]], "relaxed_in": "r²SCAN+U (U = 1 eV on Ce)", "starting_structure": "a calculated one from the Alexandria database"}, "values": {"filled_shells": {"K 3p": {"electrons_per_atom": 6.0, "centre_eV": -13.16, "lower_mark_eV": -13.2, "upper_mark_eV": -13.1}, "Ag 4d": {"electrons_per_atom": 9.9, "centre_eV": -2.41, "lower_mark_eV": -3.6, "upper_mark_eV": -0.9}, "Ce 5d": {"electrons_per_atom": 1.6, "centre_eV": null, "lower_mark_eV": null, "upper_mark_eV": -1.7}, "Ce 4f": {"electrons_per_atom": 1.2, "centre_eV": -0.13, "lower_mark_eV": -1.7, "upper_mark_eV": 0.0}, "Br 4p": {"electrons_per_atom": 5.5, "centre_eV": -2.38, "lower_mark_eV": -3.5, "upper_mark_eV": -1.4}}, "shares_within_0.3_eV_of_the_valence_band_top_percent": {"Ce 4f": 100}, "shares_within_0.3_eV_of_the_conduction_band_bottom_percent": {"Ce 4f": 95, "Br 4p": 3, "the rest": 1}, "shares_of_the_highest_filled_state_percent": {"Ce 4f": 100}, "shares_of_the_lowest_empty_state_percent": {"Ce 4f": 95, "Br 4p": 1, "the rest": 3}, "other_spins_edge_below_the_valence_band_top_eV": 0.68, "other_spins_edge_above_the_conduction_band_bottom_eV": 0.84, "top_and_bottom_have_opposite_spins": false}, "ground_state": {"method": "r²SCAN+U", "program": "dft", "energy_above_hull_meV_per_atom": 26, "magnetic_order": "ferromagnetic", "kind_of_order_is_decided_in_this_method": false}, "notes_on_the_results": {"notes": ["Part of Ce 5d lies far down, among the s bands, which pull its lower mark down to −14.1 eV, and can pull its centre too, which comes out at −3.95 eV, so neither is given as a value.", "The highest energy at which K 3p holds most of the states is −13.07 eV, and the next band begins 9.00 eV above that.", "The remaining notes are on the crystal's structure and ground state.", "The magnetic order is undecided, since the lowest states are too close to rank with confidence. The spins lie 7.6 Å or more apart and hardly couple, so they would be paramagnetic at all but the lowest temperatures.", "The electrons with a U may settle in several states, and this is the lowest that a search found in this cell."]}, "run_times": {"this_property": ["r²SCAN+U single point with density of states (20 atoms, 36 k-points, 280-point k-mesh for the density of states, spin-polarised): 4.0 min on 16 vCPUs (Intel Xeon)."]}}